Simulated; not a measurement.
{"formula": "Sc6Sn5", "space_group": "Ibam", "property": "orbital make-up of the electronic states", "method": {"name": "r²SCAN, with Löwdin's projections of the states", "program": "our DFT code", "known_error": "In our tests on 61 crystals, our DFT code and VASP agreed within 0.05 eV on a centre and 1 point on a share nine times in ten, but another choice of orbitals often changes a share by 10 to 60% of itself, and typically moves a centre by 0.1 eV, or by 0.3 for an early metal's d and 0.7 for a metal's p."}, "notes": ["Our DFT code projects the states on free atoms' orbitals, made orthogonal by Löwdin's method, and our own script averages over energy, so counts and shares are approximate.", "A shell's centre is the mean energy of the middle 80% of its filled states, over all its element's atoms, and its marks are the means around their 10% and 90% points. Its count includes its share of the bonds, so a formally empty shell has one too.", "Energies are from the Fermi level, and states are counted down to −17 eV. A shell may have gaps between its marks, so its centre is a mean and needn't be a level. Weight in a distant band can pull a mark far out, and the centre too.", "Densities of states are of both spins, and are converged to about 5%, except beside narrow peaks and in dips. Those at the Fermi level are averaged over about 0.1 eV, so beside a steep edge they take in its tail.", "The rest of the states lies in shells that aren't named, such as most elements' outer s, or in no orbital, as between the atoms. Most metals' empty p shells aren't projected on, so their neighbours' counts and shares take in part of that weight.", "The d shell of Sc is wide enough to take in part of the neighbours' states, so its weight in the filled states and at the Fermi level can be too high.", "These states are calculated without spin–orbit coupling, which would split Sn 5p."], "structure": {"cell": {"a": 8.852, "b": 19.078, "c": 6.089}, "sites": [["Sc", "8g", 0, 0.3061, 0.25], ["Sc", "8j", 0.1153, 0.1417, 0], ["Sc", "8j", 0.238, 0.4388, 0], ["Sn", "4a", 0, 0, 0.25], ["Sn", "8j", 0.0969, 0.5728, 0], ["Sn", "8j", 0.1963, 0.7924, 0]], "relaxed_in": "r²SCAN", "starting_structure": "a calculated one from the Materials Project"}, "values": {"filled_shells": {"Sc 3d": {"electrons_per_atom": 1.8, "centre_eV": -1.45, "lower_mark_eV": -5.0, "upper_mark_eV": -0.2}, "Sn 5s": {"electrons_per_atom": 1.4, "centre_eV": -7.4, "lower_mark_eV": -8.8, "upper_mark_eV": -4.5}, "Sn 5p": {"electrons_per_atom": 3.2, "centre_eV": -2.2, "lower_mark_eV": -4.7, "upper_mark_eV": -0.7}}, "states_at_the_fermi_level_per_eV_per_atom": 0.66, "mean_states_per_eV_per_atom_in_ranges_from_the_fermi_level": {"−1.5 to 0 eV": 0.73, "−0.3 to 0 eV": 0.69, "0 to 0.3 eV": 0.37, "0 to 1.5 eV": 0.68}, "shares_at_the_fermi_level_percent": {"Sc 3d": 72, "Sn 5p": 22, "Sn 5s": 1, "the rest": 5}, "states_at_the_fermi_level_per_eV_per_atom_of_its_element": {"Sc 3d": 0.86, "Sn 5s": 0.018, "Sn 5p": 0.32}}, "ground_state": {"method": "r²SCAN", "program": "our DFT code", "energy_above_hull_meV_per_atom": 0, "magnetic_order": "none"}, "notes_on_the_results": {"notes": ["Within 1.5 eV of the Fermi level the density of states, per eV and atom and averaged over about 0.1 eV, is highest (1.04) at the upper end of that range. Within 1.5 eV of the Fermi level it is lowest (0.27) at +0.20 eV."]}, "run_times": {"this_property": ["Our DFT code, r²SCAN single point with density of states (22 atoms, 6×6×6 k-mesh, 12×12×12 k-mesh for the density of states): 2.5 min on 16 vCPUs (AMD EPYC)."]}}